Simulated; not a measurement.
{"formula": "ScF3", "space_group": "Pm-3m", "property": "point defect", "of": {"defect": "O on F's site"}, "method": {"name": "HSE06 supercell at one k-point, with the atoms held where r²SCAN left them after a search in PBEsol, and corrected for its size", "program": "VASP 6.6.1, with our DFT code for the band gap and the permittivities, and pydefect 0.10.1 for the correction"}, "notes": ["Each charge's spin was chosen at a k-point that splits degenerate levels, and in PBEsol unless another came close there, so a higher one may be the true one. Only the nearest neighbours are listed, so longer bonds may be left out.", "The remaining notes are on the crystal's structure and ground state.", "The gap of a halide in r²SCAN is typically 25 to 35% too narrow, by our tests."], "caution": "Some of these results are doubtful; see the notes after them.", "values": {"host_band_gap_eV": 8.8, "stable_charges": [2, 1, 0, -1], "transition_levels": [{"charges": "+2/+1", "above_valence_band_eV": 1.06, "below_conduction_band_eV": 7.74}, {"charges": "+1/0", "above_valence_band_eV": 2.08, "below_conduction_band_eV": 6.71}, {"charges": "0/-1", "above_valence_band_eV": 4.33, "below_conduction_band_eV": 4.47}]}, "structure": {"cell": {"a": 4.03}, "sites": [["Sc", "1a", 0, 0, 0], ["F", "3d", 0.5, 0, 0]], "relaxed_in": "r²SCAN", "starting_structure": "a calculated one from the Materials Project"}, "ground_state": {"method": "r²SCAN", "program": "our DFT code", "energy_above_hull_meV_per_atom": 0, "magnetic_order": "none"}, "notes_on_the_results": {"notes": ["Charges from +3 to −1 were calculated, in a supercell of 48 atoms whose images lie 9.9 Å apart. There, at one mean-value k-point, away from Γ, VASP relaxed 16 defect structures with PBEsol, and then, with r²SCAN, the best at each charge that the defect held. A relaxation stops, often at its first step in the second functional, once it is predicted to gain under 4 meV more in the first or 8 meV in the second, and that gain is counted. One that runs out of steps may have up to 50 meV left. The size correction (after Kumagai and Oba) uses a static permittivity of 7.4.", "VASP then ran HSE06 on four of the defect's structures and on the perfect cell, with the atoms held. Those are the states that were stable in r²SCAN or might become so, and the hybrid hasn't tested any other charge. The valence-band top is the perfect cell's highest level, moved by r²SCAN's step from its k-point to the true top, and the gap of 8.8 eV is HSE06's by our DFT code.", "As the Fermi level rises through the gap, the defect's charge goes from +2 to +1, then 0, then −1. (+2/+1) lies 1.06 eV above the valence-band top and 7.74 eV below the conduction-band bottom. (+1/0) lies 2.08 eV above the valence-band top and 6.71 eV below the conduction-band bottom. (0/−1) lies 4.33 eV above the valence-band top and 4.47 eV below the conduction-band bottom.", "Counting from the valence-band top, the study from r²SCAN's energies, in the same gap, has (+2/+1) at 0.93 eV; (+1/0) at 2.06 eV; (0/−1) at 4.15 eV.", "At a charge of −1, it has 2 Sc at 1.88 Å, where F had 2 Sc at 2.02 Å. At a charge of 0, with one unpaired electron and 93% of the atoms' spin on one O, it has 2 Sc at 2.07 Å, where F had 2 Sc at 2.02 Å. At a charge of +1, with two unpaired electrons and 90% of the atoms' spin on one O, it has 2 Sc at 2.24 Å and 2 F at 2.73 Å, where F had 2 Sc at 2.02 Å and 2 F at 2.85 Å. At a charge of +2, with one unpaired electron and 79% of the atoms' spin on one O, it has 1 F at 1.37 Å, where F had 2 Sc at 2.02 Å (of which 2 Sc are now 2.29 to 2.39 Å away), and one F atom has moved 1.7 Å towards the defect's site.", "At a charge of +2, HSE06 leaves a force of 1.3 eV/Å, net of any in the perfect cell, on an atom, so that state might gain up to some tenths of an eV by relaxing.", "In the study in r²SCAN, the last hole at a charge of +2 is bound hardly more deeply, if at all, than one that traps itself in the perfect crystal, which gains 1.77 eV with its self-interaction avoided. So it may belong or pass to the host, and that charge may not be stable. HSE06 often makes so wide a gap too narrow, by a few tenths of an eV or, in the widest, by over 2 eV, so levels may lie further from one edge or both than is given, and one just inside the true gap may be missed.", "The remaining notes are on the crystal's structure and ground state.", "The crystal's relaxation began in space group R32 with 4 atoms in the primitive cell, and ended within 0.03 Å of the higher symmetry of space group Pm-3m."], "on_the_method": {"known_error": "Only two deep acceptors' levels were checked, which were 0.06 and 0.13 eV deeper than measured."}}, "run_times": {"this_property": ["Our DFT code, r²SCAN single point (4 atoms, 128 k-points): 5 s on 4 vCPUs (AMD EPYC).", "Our DFT code, HSE06 single point with band energies (4 atoms, 5×5×5 k-mesh, bands at 1 k-point): 17 s on 16 vCPUs (AMD EPYC).", "Our DFT code, r²SCAN single point with band energies (4 atoms, 7×7×7 k-mesh, bands at 4 k-points): 3 s on 4 vCPUs (AMD EPYC).", "Our DFT code, r²SCAN DFPT Γ-point phonons, permittivity and Born charges with their ground state (4 atoms, 128 k-points, further k-points of its own for the field's response): 9 s on 4 vCPUs (AMD EPYC).", "pydefect, finite-size charge corrections, 21 runs: 2 to 3 s each on 4 vCPUs (AMD EPYC), summing to 55 s.", "Its runs, timed or not, include those on the perfect crystal, and the semilocal search for the defect's structures."]}}